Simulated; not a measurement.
{"molecule": "RuOCl2", "what": "How dichlorooxoruthenium ionises, takes up an electron and breaks into ions, in the gas", "formula": "Cl2ORu", "about": "Each species is calculated as one molecule in vacuum, in its lowest form found. Molecules are chosen to fill series, and some have never been made.", "series": ["The ions of MOCl2, in the gas", "The ions of Ru(O)X2, in the gas", "The ions of RuOₙCl2, in the gas", "The ions of RuOClₙ, in the gas", "Ions by the loss of O from MOCl2, in the gas", "Ions by the loss of O from Ru(O)X2, in the gas", "Ions by the loss of O from RuOClₙ, in the gas", "Ions by the loss of Cl from MOCl2, in the gas", "Ions by the loss of X from Ru(O)X2, in the gas", "Ions by the loss of Cl from RuOₙCl2, in the gas", "Ions by the loss of Cl from RuOClₙ, in the gas"], "method": {"program": "PySCF 2.15.1, with density fitting. Our own code converges most of its orbitals, by direct minimisation, moves the atoms, and does some of its sums in a faster order.", "structures": "Relaxed in ωB97X-D3(BJ) and def2-TZVP (def2-SVP on C and H past 12 atoms), with core potentials beyond Kr, and with diffuse s and p functions for an anion. Differences of its forces gave the harmonic vibrations. Hirshfeld's charges and spins rest on spherical, spin-restricted Hartree–Fock atoms in their ground configurations, with fractional fillings.", "search": "A neutral's shapes, conformers and spins were searched with the learned potential OrbMol-v2, and then with DFT. Each ion was relaxed in its likely spins, first in def2-SVP, from the neutral's structure, from forms that the potential proposed and, with up to 8 atoms, from stretched and bent ones. It's the lowest form that any start reached, even if its bonds changed. Other isomers weren't searched for, and may lie lower.", "energies": "Differences of single points on those structures, with all electrons and scalar relativity (X2C), in x2c-TZVPPall with diffuse s, p and d functions (on H, x2c-TZVPall with a diffuse s). Each electronic state is the lowest found in ωB97X-D3(BJ), and the other methods start from it. Open shells are unrestricted, and so is a singlet where that was found to lower it. The main method is ωB97M-V, whose VV10 term is added after convergence, and B2GP-PLYP is a double hybrid. Each species has the spin that is lowest in ωB97M-V, unless all three other functionals put another lower. PBE0, and r²SCAN more so, tend to spread a hole or an extra electron too widely, which makes such ions too stable. An anion counts only if it holds its electron, in ωB97M-V and at its own structure, since the energy of one that doesn't depends on the basis.", "CCSD(T)": "On BHandHLYP's determinant of the same state, in x2c-QZVPPall with diffuse s to f functions (on H, x2c-TZVPPall with diffuse s and p). The empty orbitals are cut to the natural ones with fillings over about 10⁻⁴, and MP2 adds the rest. The valence is correlated, with the outer core of groups 1 to 12 and the filled d shell of groups 13 and 14. It isn't extrapolated to a complete basis.", "shared_terms": "Every method's value includes the same spin–orbit shift, from two-component X2C with Boettger's screening, in a split-valence basis, with 30% exact and 70% non-collinear Slater exchange, whose spin part is scaled where a transition metal's spin would otherwise change. In tests that scaling itself lowered a state by up to 0.14 eV (2% of an ionisation energy), and which states had it isn't recorded. The shift can also miss much of a degenerate level's lowering, which matters most in small radicals of heavy metals. Adiabatic values and thresholds are for 0 K, with the same unscaled zero-point energies. Vertical ones have none. An affinity is positive where the anion lies below the neutral.", "neutrals_whose_search_was_refined_in_PBE0-D3(BJ)_in_dft": ["RuCl2"]}, "checks_against_measurements": ["On 24 measured vertical ionisation energies of transition metals' compounds (d⁰ and d¹⁰ halides and oxides, metallocenes and two carbonyls), ωB97M-V is off by a mean of 0.22 eV (2.3%), which passes the limit of 5% that was set beforehand, as do its trends. It had no case like this one, so this counts as unchecked.", "On 23 measured adiabatic ionisation energies of transition metals' compounds (small oxides, carbonyls, Cp compounds and three monofluorides), ωB97M-V is off by a mean of 0.22 eV (2.9%), which passes the limit of 5% that was set beforehand, as do its trends. It had no case like this one, so this counts as unchecked.", "On 36 measured adiabatic electron affinities of transition metals' compounds (mostly oxides and carbonyls, with only two halides), ωB97M-V is off by a mean of 0.20 eV (9.8%), which passes the limit of 12% that was set beforehand, as do its trends. It had no case like this one, so this counts as unchecked.", "On 14 measured vertical detachment energies (two thirds of them of metal halides' closed-shell anions), ωB97M-V is off by a mean of 0.13 eV (2.7%), but that is too few to judge. It gave no value for 1 more. Its mean signed error is -2.0%, and its largest is 0.22 eV. Its differences between related molecules are 17% off, and 5 of the 5 that are clearly not zero have the right sign. The other methods' mean errors are PBE0-D3(BJ) 11.1% on 14, r²SCAN-D4 15.0% on 14, B2GP-PLYP-D3(BJ) 5.4% on 14, CCSD(T) 1.2% on 14.", "On 16 measured thresholds of dissociative ionisation (of halomethanes, three hydrides and three carbonyls), ωB97M-V is off by a mean of 0.25 eV (2.1%), which passes the limit of 3% that was set beforehand, as do its trends. It had no case like this one, so this counts as unchecked.", "Vertical affinities and the other thresholds have no check of their own."], "check_of_the_search": "120 of these molecules, of up to 25 atoms, were drawn at random and calculated again from other starts, with twice the search. Of 63 main-group ones, 59 kept their ionisation energies and adiabatic affinity within 0.05 eV (about 0.5% of an ionisation energy), and in 1 a value changed by over 0.2 eV or only one search found the ion. Of 57 with a transition metal, 54 kept their ionisation energies and adiabatic affinity within 0.05 eV (about 0.5% of an ionisation energy), and in none a value changed by over 0.2 eV or only one search found the ion.", "check_in_a_second_code": "Psi4 1.11 repeated ωB97M-V's single points for 56 small molecules drawn at random, from its own first guess and with no search for the electronic state. Of 99 adiabatic ionisation energies and affinities, 88 agree within 0.02 eV (about 0.2% of an ionisation energy, or 1% of an affinity), and 9 differ by over 0.1 eV. In 8 of those Psi4's total energies are the higher, as they would be if it stopped in a higher state. The median difference is 0.3 meV. ", "doubts": ["Some of these results are doubtful; see the notes after them."], "ionisation": {"vertical_ionisation_energy": {"eV": {"ωB97M-V": 10.07, "PBE0-D3(BJ)": 9.83, "r²SCAN-D4": 9.5, "B2GP-PLYP-D3(BJ)": 10.08, "CCSD(T)": 9.81}, "agreement": "They agree on its sign, and span 0.58 eV (6% of ωB97M-V's).", "of_which_eV": {"spin–orbit": 0.0}}, "adiabatic_ionisation_energy": {"eV": {"ωB97M-V": 9.99, "PBE0-D3(BJ)": 9.75, "r²SCAN-D4": 9.47, "B2GP-PLYP-D3(BJ)": 9.97, "CCSD(T)": 9.77}, "agreement": "They agree on its sign, and span 0.52 eV (5% of ωB97M-V's).", "of_which_eV": {"zero-point": 0.01, "spin–orbit": 0.01}}, "the_ion's_relaxation_from_the_neutral's_structure_in_ωB97M-V_eV": -0.1, "the_orbital_that_is_emptied_in_ωB97M-V": {"percent_on": {"Ru 4d": 59, "Cl 3p": 40}, "rms_radius_Å": 1.6, "without_that_electron_it_is_a": "doublet"}}, "attachment": {"vertical_electron_affinity": {"eV": {"ωB97M-V": 2.78, "PBE0-D3(BJ)": 2.67, "r²SCAN-D4": 2.45, "B2GP-PLYP-D3(BJ)": 2.4, "CCSD(T)": 2.6}, "agreement": "They agree on its sign, and span 0.38 eV (14% of ωB97M-V's).", "of_which_eV": {"spin–orbit": -0.03}}, "adiabatic_electron_affinity": {"eV": {"ωB97M-V": 3.11, "PBE0-D3(BJ)": 2.95, "r²SCAN-D4": 2.78, "B2GP-PLYP-D3(BJ)": 2.77, "CCSD(T)": 2.98}, "agreement": "They agree on its sign, and span 0.34 eV (11% of ωB97M-V's).", "of_which_eV": {"zero-point": 0.02, "spin–orbit": -0.02}}, "anion's_vertical_detachment_energy": {"eV": {"ωB97M-V": 3.33, "PBE0-D3(BJ)": 3.15, "r²SCAN-D4": 2.88, "B2GP-PLYP-D3(BJ)": 3.05, "CCSD(T)": 3.13}, "agreement": "They agree on its sign, and span 0.45 eV (14% of ωB97M-V's).", "of_which_eV": {"spin–orbit": -0.03}}, "the_ion's_relaxation_from_the_neutral's_structure_in_ωB97M-V_eV": -0.31, "the_extra_electron's_orbital_in_the_relaxed_anion_in_ωB97M-V": {"percent_on": {"Ru 4d": 65, "O 2p": 26, "Cl 3p": 6}, "rms_radius_Å": 1.4, "note": "One of the two states is a broken-symmetry singlet, which can make this orbital too local.", "without_that_electron_it_is_a": "singlet"}}, "breaking": {"a_threshold_is": "The least energy that an electron has to bring, for two parts at rest in their lowest forms. An ion can appear later than that, since no barrier or rate of breaking is calculated, and attachment happens only at the molecule's resonances, which aren't calculated either. A negative threshold means that the step gives out energy. To break a bond into neutrals or an ion pair, an electron usually has to excite the molecule first, which can take several eV more than the energy given. Only the breaks that are listed were calculated, and another, such as one within a ligand or the loss of H2 or HX, may need less.", "breaks": [{"parts": [{"species": "RuCl2", "name": "ruthenium dichloride", "spins": {"RuCl2": "quintet", "RuCl2⁺": "quartet", "RuCl2⁻": "quartet"}, "in_ωB97M-V_eV": {"adiabatic ionisation energy": 9.78, "adiabatic electron affinity": 2.74}}, {"species": "O", "name": "oxygen atom", "spins": {"O": "triplet", "O⁺": "quartet", "O⁻": "doublet"}, "in_ωB97M-V_eV": {"adiabatic ionisation energy": 13.79, "adiabatic electron affinity": 1.47}}], "thresholds": [{"bond dissociation energy at 0 K": "RuOCl2 → RuCl2 + O", "eV": {"ωB97M-V": 4.04, "PBE0-D3(BJ)": 4.05, "r²SCAN-D4": 4.6, "B2GP-PLYP-D3(BJ)": 4.7, "CCSD(T)": 4.37}, "agreement": "They agree on its sign, and span 0.66 eV (16% of ωB97M-V's).", "of_which_eV": {"zero-point": -0.09, "spin–orbit": 0.0}}, {"dissociative ionisation": "e⁻ + RuOCl2 → RuCl2⁺ + O + 2 e⁻", "eV": {"ωB97M-V": 13.82, "PBE0-D3(BJ)": 13.7, "r²SCAN-D4": 14.03, "B2GP-PLYP-D3(BJ)": 14.35, "CCSD(T)": 14.15}, "agreement": "They agree on its sign, and span 0.65 eV (5% of ωB97M-V's).", "of_which_eV": {"zero-point": -0.08, "spin–orbit": -0.1}, "dissociation_energy_of_RuOCl2⁺_into_these_in_ωB97M-V_eV": 3.82}, {"dissociative ionisation": "e⁻ + RuOCl2 → RuCl2 + O⁺ + 2 e⁻", "eV": {"ωB97M-V": 17.83, "PBE0-D3(BJ)": 17.88, "r²SCAN-D4": 18.29, "B2GP-PLYP-D3(BJ)": 18.35, "CCSD(T)": 17.87}, "agreement": "They agree on its sign, and span 0.52 eV (3% of ωB97M-V's).", "of_which_eV": {"zero-point": -0.09, "spin–orbit": 0.0}, "dissociation_energy_of_RuOCl2⁺_into_these_in_ωB97M-V_eV": 7.83}, {"dissociative attachment": "e⁻ + RuOCl2 → RuCl2⁻ + O", "eV": {"ωB97M-V": 1.3, "PBE0-D3(BJ)": 1.57, "r²SCAN-D4": 2.13, "B2GP-PLYP-D3(BJ)": 2.03, "CCSD(T)": 1.72}, "agreement": "They agree on its sign, and span 0.83 eV (64% of ωB97M-V's).", "of_which_eV": {"zero-point": -0.1, "spin–orbit": -0.01}, "dissociation_energy_of_RuOCl2⁻_into_these_in_ωB97M-V_eV": 4.4}, {"dissociative attachment": "e⁻ + RuOCl2 → RuCl2 + O⁻", "eV": {"ωB97M-V": 2.57, "PBE0-D3(BJ)": 2.68, "r²SCAN-D4": 3.11, "B2GP-PLYP-D3(BJ)": 3.33, "CCSD(T)": 2.98}, "agreement": "They agree on its sign, and span 0.76 eV (30% of ωB97M-V's).", "of_which_eV": {"zero-point": -0.09, "spin–orbit": 0.0}, "dissociation_energy_of_RuOCl2⁻_into_these_in_ωB97M-V_eV": 5.68}, {"ion pair": "e⁻ + RuOCl2 → RuCl2⁺ + O⁻ + e⁻", "eV": {"ωB97M-V": 12.35, "PBE0-D3(BJ)": 12.33, "r²SCAN-D4": 12.54, "B2GP-PLYP-D3(BJ)": 12.97, "CCSD(T)": 12.76}, "agreement": "They agree on its sign, and span 0.64 eV (5% of ωB97M-V's).", "of_which_eV": {"zero-point": -0.08, "spin–orbit": -0.1}}]}, {"parts": [{"species": "RuOCl", "name": "chlorooxoruthenium", "spins": {"RuOCl": "quartet", "RuOCl⁺": "singlet", "RuOCl⁻": "quintet"}, "in_ωB97M-V_eV": {"adiabatic ionisation energy": 9.03, "adiabatic electron affinity": 2.51}}, {"species": "Cl", "name": "chlorine atom", "spins": {"Cl": "doublet", "Cl⁺": "triplet", "Cl⁻": "singlet"}, "in_ωB97M-V_eV": {"adiabatic ionisation energy": 12.99, "adiabatic electron affinity": 3.59}}], "thresholds": [{"bond dissociation energy at 0 K": "RuOCl2 → RuOCl + Cl", "eV": {"ωB97M-V": 3.48, "PBE0-D3(BJ)": 3.46, "r²SCAN-D4": 3.63, "B2GP-PLYP-D3(BJ)": 3.75, "CCSD(T)": 3.6}, "agreement": "They agree on its sign, and span 0.29 eV (8% of ωB97M-V's).", "of_which_eV": {"zero-point": -0.05, "spin–orbit": -0.05}}, {"dissociative ionisation": "e⁻ + RuOCl2 → RuOCl⁺ + Cl + 2 e⁻", "eV": {"ωB97M-V": 12.51, "PBE0-D3(BJ)": 12.68, "r²SCAN-D4": 12.97, "B2GP-PLYP-D3(BJ)": 12.55, "CCSD(T)": 12.54}, "agreement": "They agree on its sign, and span 0.46 eV (4% of ωB97M-V's).", "of_which_eV": {"zero-point": -0.03, "spin–orbit": -0.01}, "dissociation_energy_of_RuOCl2⁺_into_these_in_ωB97M-V_eV": 2.52}, {"dissociative ionisation": "e⁻ + RuOCl2 → RuOCl + Cl⁺ + 2 e⁻", "eV": {"ωB97M-V": 16.46, "PBE0-D3(BJ)": 16.43, "r²SCAN-D4": 16.65, "B2GP-PLYP-D3(BJ)": 16.63, "CCSD(T)": 16.51}, "agreement": "They agree on its sign, and span 0.22 eV (1% of ωB97M-V's).", "of_which_eV": {"zero-point": -0.05, "spin–orbit": -0.03}, "dissociation_energy_of_RuOCl2⁺_into_these_in_ωB97M-V_eV": 6.47}, {"dissociative attachment": "e⁻ + RuOCl2 → RuOCl⁻ + Cl", "eV": {"ωB97M-V": 0.97, "PBE0-D3(BJ)": 1.02, "r²SCAN-D4": 1.29, "B2GP-PLYP-D3(BJ)": 1.37, "CCSD(T)": 1.11}, "agreement": "They agree on its sign, and span 0.40 eV (41% of ωB97M-V's).", "of_which_eV": {"zero-point": -0.07, "spin–orbit": -0.05}, "dissociation_energy_of_RuOCl2⁻_into_these_in_ωB97M-V_eV": 4.07}, {"dissociative attachment": "e⁻ + RuOCl2 → RuOCl + Cl⁻", "eV": {"PBE0-D3(BJ)": -0.06, "r²SCAN-D4": 0.06, "B2GP-PLYP-D3(BJ)": 0.24, "CCSD(T)": 0.08}, "of_which_eV": {"zero-point": -0.05, "spin–orbit": -0.01}, "dissociation_energy_of_RuOCl2⁻_into_these_in_ωB97M-V_eV": 3.0}, {"ion pair": "e⁻ + RuOCl2 → RuOCl⁺ + Cl⁻ + e⁻", "eV": {"ωB97M-V": 8.93, "PBE0-D3(BJ)": 9.16, "r²SCAN-D4": 9.4, "B2GP-PLYP-D3(BJ)": 9.04, "CCSD(T)": 9.01}, "agreement": "They agree on its sign, and span 0.47 eV (5% of ωB97M-V's).", "of_which_eV": {"zero-point": -0.03, "spin–orbit": 0.03}}]}], "notes": ["In ωB97M-V the lowest dissociative ionisation here is e⁻ + RuOCl2 → RuOCl⁺ + Cl + 2 e⁻, at 12.51 eV. It's the lowest in the other methods too.", "In ωB97M-V the lowest dissociative attachment here is e⁻ + RuOCl2 → RuOCl + Cl⁻, at -0.11 eV. It's the lowest in the other methods too."]}, "structures": [{"species": "RuOCl2", "spin": "singlet", "⟨S²⟩_in_ωB97M-V": 0.05, "spins_relaxed": ["singlet", "triplet", "quintet"], "electronic_energies_of_other_low_spins_over_this_one_eV": {"triplet": {"ωB97M-V": 0.16, "PBE0-D3(BJ)": 0.05, "r²SCAN-D4": -0.03, "B2GP-PLYP-D3(BJ)": 0.28}}, "starts_relaxed": {"by the learned potential": 54, "by DFT": 15}, "in_ωB97X-D3(BJ)": {"parts": [{"part": "Ru", "count": 1, "Hirshfeld_charge_e": 0.56, "Hirshfeld_spin": 0.0}, {"part": "O", "count": 1, "distances_Å": {"Ru–O": 1.588}, "Hirshfeld_charge_e": -0.18, "Hirshfeld_spin": 0.0}, {"part": "Cl", "count": 2, "distances_Å": {"Ru–Cl": 2.194}, "Hirshfeld_charge_e": -0.19, "Hirshfeld_spin": 0.0}], "angles_degrees": {"Cl–Ru–Cl": [110], "Cl–Ru–O": [125]}, "zero_point_energy_eV": 0.149, "harmonic_wavenumbers_cm⁻¹": "110 151 198 413 435 1093", "atoms_Å": "Ru 0.000 0.000 0.000; O 0.417 -1.507 0.274; Cl -2.037 0.799 0.163; Cl 1.372 1.604 -0.599"}}, {"species": "RuOCl2⁺", "spin": "doublet", "⟨S²⟩_in_ωB97M-V": 0.77, "spins_relaxed": ["doublet", "quartet"], "electronic_energies_of_other_low_spins_over_this_one_eV": {"quartet": {"ωB97M-V": 0.28, "PBE0-D3(BJ)": 0.12, "B2GP-PLYP-D3(BJ)": 0.08}}, "starts_relaxed": {"by the learned potential": 24, "by DFT": 15}, "in_ωB97X-D3(BJ)": {"parts": [{"part": "Ru", "count": 1, "Hirshfeld_charge_e": 0.82, "Hirshfeld_spin": 0.66}, {"part": "O", "count": 1, "distances_Å": {"Ru–O": 1.581}, "Hirshfeld_charge_e": -0.04, "Hirshfeld_spin": -0.12}, {"part": "Cl", "count": 2, "distances_Å": {"Ru–Cl": 2.115}, "Hirshfeld_spin": 0.23}], "angles_degrees": {"Cl–Ru–Cl": [112], "Cl–Ru–O": [124]}, "zero_point_energy_eV": 0.161, "harmonic_wavenumbers_cm⁻¹": "100 123 221 476 519 1163", "atoms_Å": "Ru 0.000 0.000 0.000; O 0.423 -1.467 0.409; Cl -1.986 0.723 0.078; Cl 1.354 1.473 -0.685"}}, {"species": "RuOCl2⁻", "spin": "doublet", "⟨S²⟩_in_ωB97M-V": 0.76, "spins_relaxed": ["doublet", "quartet", "sextet"], "electronic_energies_of_other_low_spins_over_this_one_eV": {"quartet": {"ωB97M-V": 0.3, "PBE0-D3(BJ)": 0.21, "r²SCAN-D4": 0.08, "B2GP-PLYP-D3(BJ)": 0.26}}, "starts_relaxed": {"by the learned potential": 44, "by DFT": 18}, "in_ωB97X-D3(BJ)": {"parts": [{"part": "Ru", "count": 1, "Hirshfeld_charge_e": 0.22, "Hirshfeld_spin": 0.72}, {"part": "O", "count": 1, "distances_Å": {"Ru–O": 1.64}, "Hirshfeld_charge_e": -0.39, "Hirshfeld_spin": 0.23}, {"part": "Cl", "count": 2, "distances_Å": {"Ru–Cl": 2.29}, "Hirshfeld_charge_e": -0.42, "Hirshfeld_spin": 0.03}], "angles_degrees": {"Cl–Ru–Cl": [117], "Cl–Ru–O": [121, 122]}, "zero_point_energy_eV": 0.132, "harmonic_wavenumbers_cm⁻¹": "91 110 188 322 368 1056", "atoms_Å": "Ru 0.000 0.000 0.000; O 0.415 -1.401 0.745; Cl -2.188 0.522 -0.430; Cl 1.576 1.526 -0.660"}}], "notes_on_the_results": {"doubts": ["ωB97M-V is 0.42 eV from CCSD(T) for e⁻ + RuOCl2 → RuCl2⁻ + O (and over 0.35 eV for 2 more thresholds), so the main value is unsure.", "CCSD(T) is unsure, since its triples move it by 1.14 eV for e⁻ + RuOCl2 → RuCl2 + O⁺ + 2 e⁻ (and over 0.6 eV for 5 more thresholds).", "The methods disagree on the spin of RuOCl2: the triplet is lower in r²SCAN-D4, by up to 0.03 eV. The relaxed RuOCl2 is taken as the singlet in every method.", "In the reference determinant of CCSD(T), RuOCl2 is a mixture of spins (⟨S²⟩ is 0.45, against 0.00 for a pure singlet), which makes CCSD(T) less sure.", "In the reference determinant of B2GP-PLYP-D3(BJ), RuOCl2⁺ is a mixture of spins (⟨S²⟩ is 0.97, against 0.75 for a pure doublet), which makes B2GP-PLYP-D3(BJ) less sure.", "The methods disagree on the spin of RuOCl: the doublet is lower in ωB97M-V, by up to 0.06 eV. The relaxed RuOCl is taken as the quartet in every method.", "In the reference determinant of B2GP-PLYP-D3(BJ), RuOCl2⁺ at the neutral's structure is a mixture of spins (⟨S²⟩ is 1.00, against 0.75 for a pure doublet), which makes B2GP-PLYP-D3(BJ) less sure.", "In ωB97M-V, RuOCl2 at the anion's structure is a mixture of spins (⟨S²⟩ is 0.44, against 0.00 for a pure singlet), and no energy is corrected for that."]}, "run_times": ["search over shapes, conformers and spins, with the learned potential OrbMol-v2, 2 runs (3 to 4 atoms): 12 to 26 s each on 4 vCPUs (AMD EPYC).", "ωB97X-D3(BJ) relaxations of a neutral species, with its vibrations, and its single points in four functionals and with spin–orbit coupling, and its ions at that structure, its Hartree–Fock orbitals and its dipole in small fields, in PySCF, 5 runs (1 to 4 atoms): 20 to 1,157 s each on 4 vCPUs (AMD EPYC, Intel Xeon).", "CCSD(T) in a quadruple-zeta basis, in PySCF, 6 runs (4 atoms): 412 to 939 s each on 16 vCPUs (AMD EPYC, Intel Xeon).", "search over the ions' shapes, conformers and spins, with the learned potential OrbMol-v2, 3 runs (3 to 4 atoms): 21 to 32 s each on 4 vCPUs (AMD EPYC).", "ωB97X-D3(BJ) relaxations of a cation, with its vibrations, and its single points in four functionals and with spin–orbit coupling, in PySCF, 5 runs (1 to 4 atoms): 7 to 971 s each on 4 vCPUs (AMD EPYC).", "ωB97X-D3(BJ) relaxations of an anion, with its vibrations, and its single points in four functionals and with spin–orbit coupling, in PySCF, 5 runs (1 to 4 atoms): 10 to 1,178 s each on 4 vCPUs (AMD EPYC).", "CCSD(T) in a quadruple-zeta basis, in PySCF, 12 runs (3 atoms): 102 to 585 s each on 8 vCPUs (AMD EPYC, Intel Xeon).", "CCSD(T) in a quadruple-zeta basis, in PySCF, 6 runs (1 atoms): 5 to 10 s each on 4 vCPUs (AMD EPYC).", "a repeat of two charges' ωB97M-V single points, for the orbital between them, in PySCF, 3 runs (4 atoms): 124 to 131 s each on 4 vCPUs (Intel Xeon)."]}